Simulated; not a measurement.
{"formula": "Bi2ZnB2O7", "space_group": "Pba2", "property": "the electronic and static permittivities, Born charges and optical vibrations at Γ", "method": {"name": "the dielectric response, starting from the crystal as relaxed in RPBE", "program": "our DFT code", "run_in": "RPBE", "as_run": ["Our DFT code calculated the response to a field and the vibrations at Γ by perturbation theory in RPBE, for the relaxed crystal."], "by_quantity": ["birefringence: RPBE, of the electrons alone, at long wavelengths; in size", "refractive index: RPBE, of the electrons alone, at long wavelengths"], "in_general": "Perturbation theory gives the electronic permittivity and, except in most magnets, the Born charges. Where it can't take the ground state's functional, another stands in. Harmonic vibrations give the ions' part. Against measurements, r²SCAN's electronic permittivity was typically 5% off (HSE06's 2%), at worst 31% high or 66% low, and the top frequency 3%. Across 120 crystals, r²SCAN's static permittivity was typically 4% off below 20, and 21% above. Our DFT code gives the electrons' response and force constants. A repeat uses VASP. Our own scripts take slopes where runs give only forces or Berry phases, impose symmetry and sum rules, find the modes, and apply Gonze and Lee's formulas."}, "notes": ["Our DFT code calculated the response to a field and the vibrations at Γ by perturbation theory in RPBE, for the relaxed crystal."], "structure": {"cell": {"a": 11.097, "b": 11.316, "c": 5.002}, "sites": [["Bi", "4c", 0.02, 0.1918, 0.0006], ["Bi", "4c", 0.1816, 0.5378, 0], ["Zn", "4c", 0.2439, 0.2632, 0.5095], ["B", "4c", 0.0133, 0.6258, 0.4553], ["B", "4c", 0.1149, 0.9805, 0.4921], ["O", "2a", 0, 0, 0.6131], ["O", "2b", 0, 0.5, 0.3648], ["O", "4c", 0.0196, 0.6405, 0.748], ["O", "4c", 0.0881, 0.3019, 0.3309], ["O", "4c", 0.1275, 0.6727, 0.3145], ["O", "4c", 0.1355, 0.0244, 0.2408], ["O", "4c", 0.1952, 0.9174, 0.6423], ["O", "4c", 0.2023, 0.1793, 0.8438]], "relaxed_in": "RPBE", "starting_structure": "a measured one from the Crystallography Open Database"}, "values": {"electronic_permittivity": 4.49, "static_permittivity": 26.6, "refractive_index": 2.119, "birefringence": 0.089, "lowest_optical_vibration_at_Γ_in_cm⁻¹": 38, "highest_vibration_at_Γ_without_the_longitudinal_shift_in_cm⁻¹": 1302, "highest_vibration_at_Γ_with_the_longitudinal_shift_in_cm⁻¹": 1340}, "notes_on_the_results": {"notes": ["Electronic permittivity ε∞, with the ions held: 4.67 along a, 4.30 along b and 4.50 along c, with a mean of 4.49. Well below the gap and above the vibrations, the mean gives a refractive index of 2.119, and the birefringence is 0.089.", "Born charges in e, as means over directions, with their range over an element's sites: Bi +3.96 to +4.25, Zn +2.29, B +2.28 to +2.68, O −2.37 to −2.09.", "Static permittivity, with the ions free and the cell held: 46.9 along a, 17.9 along b and 15.2 along c, with a mean of 26.6. Of the 22.1 that the ions add to the mean, 8.88 comes from the vibration at 38 cm⁻¹ (kinetic energy 80% Bi and 13% O). The polar vibrations' mean frequency, weighted by what each adds and taken over inverse squares, is 56 cm⁻¹.", "Optical vibrations at Γ, without the longitudinal shift, run from 38 to 1302 cm⁻¹, and number 141. The lowest one's kinetic energy is 80% Bi and 13% O, and the highest one's 74% B and 25% O. With the field that a long polar wave brings, the highest frequency in any direction is 1340 cm⁻¹."]}, "run_times": {"this_calculation": ["Our DFT code, RPBE DFPT Γ-point phonons, permittivity and Born charges with their ground state (48 atoms, 24 k-points, 96-point k-mesh for the field's response in a reduced basis): 60 min on 16 vCPUs (Intel Xeon)."]}}